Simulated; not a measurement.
{"material": "amorphous Y₀.₇Ti₀.₃O₁.₄₁N₀.₁₆ on GaN", "family": "amorphous insulators on GaN and silicon carbide", "design": {"channel": "GaN", "host": "Y", "guest": "Ti", "share": 0.3, "nitrogen": 0.1}, "what": "one periodic stack of amorphous Y₀.₇Ti₀.₃O₁.₄₁N₀.₁₆ and GaN(0001), with two interfaces", "formula": "Ga120Ti12Y29H18N127O66", "method": "Quenched from the melt with the learned potential PET-MAD, and partly relaxed in r²SCAN with the channel's inner planes held. The barriers use this stack's line-up, HSE06 edges for the channel, and dielectric-dependent PBE0 edges for the vibrating glass. The channel is two mirrored halves, whose backs are capped with hydrogen and face each other across a gap.", "check_against_measurements": {"summary": "Barriers for holes were compared with 18 photoemission values from three groups, mostly of simple oxides on GaN. A change of insulator within one group's values was 0.63 eV off, against 1.03 eV for predicting no change, but among the metal oxides alone it was hardly better than predicting no change. Barriers for electrons failed the same check (1.6 eV off, no better than no change), and oxynitrides, the interface's own dipole and the other properties are unchecked.", "properties": {"barrier for holes": {"bar": "missed, with an error in a change of 0.63 eV, where 0.5 was allowed and predicting no change gives 1.03", "least_change_taken_as_resolved": "0.65 eV"}}, "failed": {"barrier for electrons": "an error in a change of 1.63 eV, against a bar of 0.50 and 1.60 for predicting no change"}}, "known_limit": "Against 12 measured cases on GaN and SiC, ten of this method's conduction edges were within about 0.8 eV, as often high as low. MgO's was about 3 eV too low, and that of an oxide of Al and Ti 1.5 eV too high. So a change in the barrier for electrons between insulators was no better than predicting none.", "caveats": ["By our own rule, a cell is partly crystallised if its cations' strongest Bragg peak is over half a perfect crystal's. Glassy ones have 0.15 to 0.4 of it, and some lie between.", "The hybrid's gaps of these glasses can miss those of real films by about 2 eV either way. Silica's is 9.9 eV against a measured 8.9 (Afanas'ev and Stesmans, 2000), and MgO's barriers on GaN are 2.3 eV for holes and 0.1 for electrons, against a measured 1.2 and 2.8 (Supardan and colleagues, 2019)."], "quench_ps": 13.8, "partly_crystallised": false, "strongest_bragg_peak_of_the_cations": 0.206, "barriers_ev": {"electrons": 1.088, "holes": 0.615}, "r2scan_gap_at_one_k_point_ev": 2.173, "largest_force_left_ev_angstrom": 0.119, "structure_from_learned_potential": {"lattice_angstrom": [[9.567, 5.524, 0.0], [-9.567, 5.524, 0.0], [0.0, 0.0, 45.291]], "sites_fractional": [["Ga", 0.9949, 0.4999, 0.6215], ["Ga", 0.1602, 0.8304, 0.6189], ["Ga", 0.0016, 0.0025, 0.6174], ["Ga", 0.1652, 0.3323, 0.6194], ["Ga", 0.3304, 0.6685, 0.6197], ["Ga", 0.3326, 0.171, 0.6194], ["Ga", 0.5023, 0.4974, 0.6198], ["Ga", 0.6678, 0.8323, 0.6198], ["Ga", 0.5007, 0.9997, 0.6173], ["Ga", 0.6643, 0.3347, 0.6209], ["Ga", 0.8302, 0.6641, 0.6197], ["Ga", 0.8334, 0.1676, 0.6184], ["N", 0.1618, 0.6639, 0.6056], ["N", 0.3315, 1.0, 0.6061], ["N", 0.167, 0.1694, 0.6041], ["N", 0.3334, 0.5005, 0.6065], ["N", 0.4998, 0.8316, 0.6053], ["N", 0.5003, 0.3323, 0.6046], ["N", 0.6646, 0.6665, 0.6055], ["N", 0.8327, 0.0004, 0.605], ["N", 0.6667, 0.1694, 0.6055], ["N", 0.8309, 0.4974, 0.6053], ["N", 0.996, 0.8324, 0.6048], ["N", 0.9998, 0.3356, 0.6063], ["Ga", 0.1656, 0.6657, 0.5624], ["Ga", 0.3327, 0.0001, 0.5623], ["Ga", 0.1671, 0.1674, 0.5616], ["Ga", 0.3337, 0.5, 0.5628], ["Ga", 0.5001, 0.8325, 0.5621], ["Ga", 0.5006, 0.3334, 0.5621], ["Ga", 0.6665, 0.6666, 0.5624], ["Ga", 0.833, 0.9998, 0.5619], ["Ga", 0.6669, 0.1681, 0.5621], ["Ga", 0.8331, 0.4993, 0.5625], ["Ga", 0.9992, 0.8327, 0.5619], ["Ga", 0.0004, 0.3344, 0.5625], ["N", 0.0, 0.5, 0.548], ["N", 0.1667, 0.8333, 0.548], ["N", 0.0, 0.0, 0.548], ["N", 0.1667, 0.3333, 0.548], ["N", 0.3333, 0.6667, 0.548], ["N", 0.3333, 0.1667, 0.548], ["N", 0.5, 0.5, 0.548], ["N", 0.6667, 0.8333, 0.548], ["N", 0.5, 0.0, 0.548], ["N", 0.6667, 0.3333, 0.548], ["N", 0.8333, 0.6667, 0.548], ["N", 0.8333, 0.1667, 0.548], ["Ga", 0.0, 0.5, 0.5048], ["Ga", 0.1667, 0.8333, 0.5048], ["Ga", 0.0, 0.0, 0.5048], ["Ga", 0.1667, 0.3333, 0.5048], ["Ga", 0.3333, 0.6667, 0.5048], ["Ga", 0.3333, 0.1667, 0.5048], ["Ga", 0.5, 0.5, 0.5048], ["Ga", 0.6667, 0.8333, 0.5048], ["Ga", 0.5, 0.0, 0.5048], ["Ga", 0.6667, 0.3333, 0.5048], ["Ga", 0.8333, 0.6667, 0.5048], ["Ga", 0.8333, 0.1667, 0.5048], ["N", 0.1667, 0.6667, 0.4907], ["N", 0.3333, 1.0, 0.4907], ["N", 0.1667, 0.1667, 0.4907], ["N", 0.3333, 0.5, 0.4907], ["N", 0.5, 0.8333, 0.4907], ["N", 0.5, 0.3333, 0.4907], ["N", 0.6667, 0.6667, 0.4907], ["N", 0.8333, 1.0, 0.4907], ["N", 0.6667, 0.1667, 0.4907], ["N", 0.8333, 0.5, 0.4907], ["N", 0.0, 0.8333, 0.4907], ["N", 1.0, 0.3333, 0.4907], ["Ga", 0.1667, 0.6667, 0.4475], ["Ga", 0.3333, 1.0, 0.4475], ["Ga", 0.1667, 0.1667, 0.4475], ["Ga", 0.3333, 0.5, 0.4475], ["Ga", 0.5, 0.8333, 0.4475], ["Ga", 0.5, 0.3333, 0.4475], ["Ga", 0.6667, 0.6667, 0.4475], ["Ga", 0.8333, 1.0, 0.4475], ["Ga", 0.6667, 0.1667, 0.4475], ["Ga", 0.8333, 0.5, 0.4475], ["Ga", 0.0, 0.8333, 0.4475], ["Ga", 1.0, 0.3333, 0.4475], ["N", 0.0, 0.5, 0.4333], ["N", 0.1667, 0.8333, 0.4333], ["N", 0.0, 0.0, 0.4333], ["N", 0.1667, 0.3333, 0.4333], ["N", 0.3333, 0.6667, 0.4333], ["N", 0.3333, 0.1667, 0.4333], ["N", 0.5, 0.5, 0.4333], ["N", 0.6667, 0.8333, 0.4333], ["N", 0.5, 0.0, 0.4333], ["N", 0.6667, 0.3333, 0.4333], ["N", 0.8333, 0.6667, 0.4333], ["N", 0.8333, 0.1667, 0.4333], ["Ga", 0.0, 0.5, 0.3901], ["Ga", 0.1667, 0.8333, 0.3901], ["Ga", 0.0, 0.0, 0.3901], ["Ga", 0.1667, 0.3333, 0.3901], ["Ga", 0.3333, 0.6667, 0.3901], ["Ga", 0.3333, 0.1667, 0.3901], ["Ga", 0.5, 0.5, 0.3901], ["Ga", 0.6667, 0.8333, 0.3901], ["Ga", 0.5, 0.0, 0.3901], ["Ga", 0.6667, 0.3333, 0.3901], ["Ga", 0.8333, 0.6667, 0.3901], ["Ga", 0.8333, 0.1667, 0.3901], ["N", 0.1667, 0.6667, 0.376], ["N", 0.3333, 1.0, 0.376], ["N", 0.1667, 0.1667, 0.376], ["N", 0.3333, 0.5, 0.376], ["N", 0.5, 0.8333, 0.376], ["N", 0.5, 0.3333, 0.376], ["N", 0.6667, 0.6667, 0.376], ["N", 0.8333, 1.0, 0.376], ["N", 0.6667, 0.1667, 0.376], ["N", 0.8333, 0.5, 0.376], ["N", 0.0, 0.8333, 0.376], ["N", 1.0, 0.3333, 0.376], ["H", 0.3333, 1.0, 0.3535], ["H", 0.1667, 0.1667, 0.3535], ["H", 0.3333, 0.5, 0.3535], ["H", 0.5, 0.8333, 0.3535], ["H", 0.6667, 0.6667, 0.3535], ["H", 0.6667, 0.1667, 0.3535], ["H", 0.8333, 0.5, 0.3535], ["H", 0.0, 0.8333, 0.3535], ["H", 1.0, 0.3333, 0.3535], ["Ga", 0.9967, 0.5073, 0.0007], ["Ga", 0.1726, 0.8355, 0.9989], ["Ga", 0.997, 0.9931, 0.9995], ["Ga", 0.1767, 0.3361, 0.0001], ["Ga", 0.3322, 0.6585, 0.0009], ["Ga", 0.3345, 0.1688, 0.9984], ["Ga", 0.5189, 0.502, 0.0005], ["Ga", 0.6648, 0.8437, 0.996], ["Ga", 0.5048, 0.9999, 0.0081], ["Ga", 0.6641, 0.3219, 0.0001], ["Ga", 0.837, 0.6697, 0.9962], ["Ga", 0.8524, 0.1749, 0.9997], ["N", 0.1691, 0.6685, 0.0142], ["N", 0.3377, 0.0035, 0.0136], ["N", 0.1652, 0.1632, 0.0134], ["N", 0.3455, 0.4982, 0.0143], ["N", 0.4962, 0.8286, 0.0149], ["N", 0.5014, 0.3271, 0.0149], ["N", 0.6756, 0.6794, 0.0123], ["N", 0.8349, 0.0014, 0.0139], ["N", 0.6769, 0.1628, 0.0155], ["N", 0.8261, 0.4984, 0.0134], ["N", 0.0041, 0.8306, 0.0134], ["N", 0.0119, 0.3455, 0.0141], ["Ga", 0.167, 0.6671, 0.0572], ["Ga", 0.3318, 0.0006, 0.0578], ["Ga", 0.166, 0.1659, 0.0568], ["Ga", 0.3351, 0.4992, 0.0573], ["Ga", 0.5003, 0.8307, 0.0582], ["Ga", 0.4998, 0.3323, 0.0574], ["Ga", 0.669, 0.6694, 0.056], ["Ga", 0.8331, 0.9997, 0.0567], ["Ga", 0.6699, 0.1682, 0.0585], ["Ga", 0.8321, 0.5007, 0.0568], ["Ga", 0.9997, 0.8323, 0.0566], ["Ga", 0.0019, 0.3353, 0.0573], ["N", 0.0, 0.5, 0.0715], ["N", 0.1667, 0.8333, 0.0715], ["N", 0.0, 0.0, 0.0715], ["N", 0.1667, 0.3333, 0.0715], ["N", 0.3333, 0.6667, 0.0715], ["N", 0.3333, 0.1667, 0.0715], ["N", 0.5, 0.5, 0.0715], ["N", 0.6667, 0.8333, 0.0715], ["N", 0.5, 0.0, 0.0715], ["N", 0.6667, 0.3333, 0.0715], ["N", 0.8333, 0.6667, 0.0715], ["N", 0.8333, 0.1667, 0.0715], ["Ga", 0.0, 0.5, 0.1147], ["Ga", 0.1667, 0.8333, 0.1147], ["Ga", 0.0, 0.0, 0.1147], ["Ga", 0.1667, 0.3333, 0.1147], ["Ga", 0.3333, 0.6667, 0.1147], ["Ga", 0.3333, 0.1667, 0.1147], ["Ga", 0.5, 0.5, 0.1147], ["Ga", 0.6667, 0.8333, 0.1147], ["Ga", 0.5, 0.0, 0.1147], ["Ga", 0.6667, 0.3333, 0.1147], ["Ga", 0.8333, 0.6667, 0.1147], ["Ga", 0.8333, 0.1667, 0.1147], ["N", 0.1667, 0.6667, 0.1288], ["N", 0.3333, 1.0, 0.1288], ["N", 0.1667, 0.1667, 0.1288], ["N", 0.3333, 0.5, 0.1288], ["N", 0.5, 0.8333, 0.1288], ["N", 0.5, 0.3333, 0.1288], ["N", 0.6667, 0.6667, 0.1288], ["N", 0.8333, 1.0, 0.1288], ["N", 0.6667, 0.1667, 0.1288], ["N", 0.8333, 0.5, 0.1288], ["N", 0.0, 0.8333, 0.1288], ["N", 1.0, 0.3333, 0.1288], ["Ga", 0.1667, 0.6667, 0.172], ["Ga", 0.3333, 1.0, 0.172], ["Ga", 0.1667, 0.1667, 0.172], ["Ga", 0.3333, 0.5, 0.172], ["Ga", 0.5, 0.8333, 0.172], ["Ga", 0.5, 0.3333, 0.172], ["Ga", 0.6667, 0.6667, 0.172], ["Ga", 0.8333, 1.0, 0.172], ["Ga", 0.6667, 0.1667, 0.172], ["Ga", 0.8333, 0.5, 0.172], ["Ga", 0.0, 0.8333, 0.172], ["Ga", 1.0, 0.3333, 0.172], ["N", 0.0, 0.5, 0.1862], ["N", 0.1667, 0.8333, 0.1862], ["N", 0.0, 0.0, 0.1862], ["N", 0.1667, 0.3333, 0.1862], ["N", 0.3333, 0.6667, 0.1862], ["N", 0.3333, 0.1667, 0.1862], ["N", 0.5, 0.5, 0.1862], ["N", 0.6667, 0.8333, 0.1862], ["N", 0.5, 0.0, 0.1862], ["N", 0.6667, 0.3333, 0.1862], ["N", 0.8333, 0.6667, 0.1862], ["N", 0.8333, 0.1667, 0.1862], ["Ga", 0.0, 0.5, 0.2294], ["Ga", 0.1667, 0.8333, 0.2294], ["Ga", 0.0, 0.0, 0.2294], ["Ga", 0.1667, 0.3333, 0.2294], ["Ga", 0.3333, 0.6667, 0.2294], ["Ga", 0.3333, 0.1667, 0.2294], ["Ga", 0.5, 0.5, 0.2294], ["Ga", 0.6667, 0.8333, 0.2294], ["Ga", 0.5, 0.0, 0.2294], ["Ga", 0.6667, 0.3333, 0.2294], ["Ga", 0.8333, 0.6667, 0.2294], ["Ga", 0.8333, 0.1667, 0.2294], ["N", 0.1667, 0.6667, 0.2435], ["N", 0.3333, 1.0, 0.2435], ["N", 0.1667, 0.1667, 0.2435], ["N", 0.3333, 0.5, 0.2435], ["N", 0.5, 0.8333, 0.2435], ["N", 0.5, 0.3333, 0.2435], ["N", 0.6667, 0.6667, 0.2435], ["N", 0.8333, 1.0, 0.2435], ["N", 0.6667, 0.1667, 0.2435], ["N", 0.8333, 0.5, 0.2435], ["N", 0.0, 0.8333, 0.2435], ["N", 1.0, 0.3333, 0.2435], ["H", 0.3333, 1.0, 0.266], ["H", 0.1667, 0.1667, 0.266], ["H", 0.3333, 0.5, 0.266], ["H", 0.5, 0.8333, 0.266], ["H", 0.6667, 0.6667, 0.266], ["H", 0.6667, 0.1667, 0.266], ["H", 0.8333, 0.5, 0.266], ["H", 0.0, 0.8333, 0.266], ["H", 1.0, 0.3333, 0.266], ["O", 0.1983, 0.3426, 0.9585], ["O", 0.3124, 0.0286, 0.7722], ["Y", 0.1115, 0.4716, 0.9386], ["Ti", 0.8096, 0.5119, 0.6851], ["O", 0.4345, 0.933, 0.8332], ["N", 0.8191, 0.003, 0.8092], ["Y", 0.9765, 0.3134, 0.6939], ["Y", 0.2526, 0.5371, 0.76], ["Y", 0.6134, 0.7985, 0.7946], ["Ti", 0.1653, 0.1581, 0.682], ["Ti", 0.0493, 0.7138, 0.9314], ["O", 0.1841, 0.6741, 0.9149], ["Y", 0.6921, 0.5915, 0.7541], ["O", 0.6487, 0.4786, 0.7103], ["O", 0.9816, 0.5354, 0.9599], ["N", 0.6385, 0.8778, 0.9555], ["O", 0.8568, 0.6814, 0.9544], ["O", 0.1989, 0.5246, 0.8108], ["O", 0.9688, 0.9702, 0.9592], ["O", 0.5111, 0.6832, 0.8338], ["O", 0.8494, 0.5332, 0.8401], ["Y", 0.0475, 0.1513, 0.9329], ["O", 0.6651, 0.2634, 0.9619], ["O", 0.9441, 0.2787, 0.7573], ["Ti", 0.4985, 0.3278, 0.6878], ["Ti", 0.9401, 0.9102, 0.8006], ["Ti", 0.4278, 0.2599, 0.871], ["O", 0.9094, 0.2112, 0.9598], ["O", 0.4807, 0.6133, 0.7667], ["O", 0.1541, 0.6625, 0.7642], ["O", 0.971, 0.6782, 0.7108], ["N", 0.3299, 0.1846, 0.6611], ["O", 0.3244, 0.1753, 0.9578], ["Y", 0.4925, 0.0314, 0.7443], ["Y", 0.2439, 0.9622, 0.823], ["Ti", 0.6617, 0.431, 0.8287], ["O", 0.4948, 0.4754, 0.6603], ["O", 0.1555, 0.8262, 0.6595], ["O", 0.1914, 0.8521, 0.9581], ["Y", 0.3423, 0.5034, 0.6827], ["Y", 0.3992, 0.3905, 0.9346], ["Ti", 0.6706, 0.0027, 0.6757], ["O", 0.8482, 0.5161, 0.7694], ["O", 0.312, 0.6226, 0.9612], ["O", 0.0163, 0.2163, 0.8503], ["O", 0.3646, 0.0622, 0.8721], ["O", 0.4699, 0.1778, 0.7118], ["N", 0.8216, 0.6444, 0.6605], ["Y", 0.85, 0.993, 0.8596], ["Y", 0.3083, 0.6836, 0.8475], ["O", 0.5156, 0.9976, 0.659], ["O", 0.653, 0.2218, 0.7682], ["Y", 0.0236, 0.2372, 0.8006], ["O", 0.6845, 0.8574, 0.6611], ["O", 0.5777, 0.2479, 0.8397], ["O", 0.8319, 0.3712, 0.7146], ["O", 0.0249, 0.021, 0.658], ["Y", 0.6671, 0.1189, 0.8106], ["Y", 0.7806, 0.8198, 0.9319], ["O", 0.0123, 0.9363, 0.841], ["Y", 0.8609, 0.0255, 0.7425], ["O", 0.8758, 0.3179, 0.8156], ["O", 0.1443, 0.7415, 0.8433], ["N", 0.0408, 0.0458, 0.7727], ["Y", 0.3971, 0.456, 0.8141], ["Y", 0.9559, 0.7341, 0.8669], ["Ti", 0.5071, 0.9949, 0.8719], ["O", 0.1575, 0.3234, 0.6616], ["O", 0.2414, 0.3379, 0.7778], ["O", 0.0721, 0.3445, 0.8988], ["O", 0.8215, 0.1597, 0.66], ["Y", 0.1233, 0.8302, 0.7492], ["Y", 0.1532, 0.6674, 0.6901], ["O", 0.4751, 0.8164, 0.8797], ["O", 0.3144, 0.6613, 0.6603], ["O", 0.7828, 0.298, 0.9068], ["O", 0.1577, 0.0146, 0.7094], ["Y", 0.7132, 0.1184, 0.9352], ["O", 0.3288, 0.3219, 0.709], ["O", 0.5699, 0.9489, 0.7769], ["O", 0.7524, 0.7619, 0.8766], ["O", 0.9094, 0.5909, 0.9035], ["O", 0.4847, 0.9998, 0.9157], ["N", 0.5573, 0.4716, 0.8558], ["O", 0.0542, 0.8114, 0.7956], ["O", 0.5233, 0.3213, 0.9061], ["Y", 0.4359, 0.7735, 0.9285], ["O", 0.0169, 0.1495, 0.7099], ["O", 0.2942, 0.2564, 0.8404], ["O", 0.5797, 0.4478, 0.7949], ["O", 0.9752, 0.4896, 0.6634], ["O", 0.6972, 0.0899, 0.8618], ["Ti", 0.5596, 0.6299, 0.8716], ["O", 0.5161, 0.6194, 0.9115], ["Y", 0.2505, 0.1773, 0.7502], ["Y", 0.2945, 0.0298, 0.9229], ["Ti", 0.1898, 0.309, 0.8715], ["O", 0.8055, 0.8159, 0.7284], ["O", 0.6788, 0.0266, 0.7151], ["Y", 0.0203, 0.5877, 0.804], ["Y", 0.8896, 0.3275, 0.8674], ["O", 0.7801, 0.7479, 0.7891], ["O", 0.3042, 0.8601, 0.7181], ["O", 0.1806, 0.4995, 0.7129], ["O", 0.6551, 0.3461, 0.6625], ["O", 0.5758, 0.4847, 0.9625], ["O", 0.3198, 0.4962, 0.8657], ["Ti", 0.8219, 0.3508, 0.7542], ["Y", 0.9248, 0.8339, 0.6887], ["N", 0.2505, 0.2236, 0.8983], ["Y", 0.3347, 0.0009, 0.6807], ["Y", 0.7347, 0.4425, 0.9329], ["O", 0.0766, 0.8641, 0.9071], ["O", 0.8523, 0.026, 0.908]]}, "structure_after_r2scan": {"lattice_angstrom": [[9.567, 5.524, 0.0], [-9.567, 5.524, 0.0], [0.0, 0.0, 45.291]], "sites_fractional": [["Ga", 0.9949, 0.4988, 0.6211], ["Ga", 0.1609, 0.8309, 0.6187], ["Ga", 0.002, 0.005, 0.6175], ["Ga", 0.167, 0.3335, 0.62], ["Ga", 0.3317, 0.6671, 0.6197], ["Ga", 0.3331, 0.1712, 0.6194], ["Ga", 0.5014, 0.4971, 0.62], ["Ga", 0.6666, 0.8321, 0.6194], ["Ga", 0.5007, 0.9989, 0.6174], ["Ga", 0.6644, 0.3342, 0.6208], ["Ga", 0.829, 0.6618, 0.6191], ["Ga", 0.8323, 0.1661, 0.6189], ["N", 0.1626, 0.6641, 0.6057], ["N", 0.332, 0.9998, 0.606], ["N", 0.1678, 0.1705, 0.6042], ["N", 0.3336, 0.4999, 0.6061], ["N", 0.4993, 0.8315, 0.605], ["N", 0.5009, 0.3329, 0.6047], ["N", 0.664, 0.6659, 0.6054], ["N", 0.8323, 0.0003, 0.6049], ["N", 0.6667, 0.1687, 0.6056], ["N", 0.831, 0.4959, 0.6049], ["N", 0.9962, 0.8336, 0.6051], ["N", 0.9998, 0.3338, 0.6065], ["Ga", 0.1658, 0.6658, 0.5625], ["Ga", 0.333, 0.0003, 0.5624], ["Ga", 0.1673, 0.1678, 0.5617], ["Ga", 0.3336, 0.4998, 0.5627], ["Ga", 0.4999, 0.8325, 0.562], ["Ga", 0.5006, 0.3335, 0.5622], ["Ga", 0.6661, 0.6664, 0.5623], ["Ga", 0.833, 0.9999, 0.562], ["Ga", 0.667, 0.168, 0.5623], ["Ga", 0.833, 0.499, 0.5623], ["Ga", 0.9991, 0.833, 0.5621], ["Ga", 0.0004, 0.3339, 0.5627], ["N", 0.0, 0.5, 0.548], ["N", 0.1667, 0.8333, 0.548], ["N", 0.0, 0.0, 0.548], ["N", 0.1667, 0.3333, 0.548], ["N", 0.3333, 0.6667, 0.548], ["N", 0.3333, 0.1667, 0.548], ["N", 0.5, 0.5, 0.548], ["N", 0.6667, 0.8333, 0.548], ["N", 0.5, 0.0, 0.548], ["N", 0.6667, 0.3333, 0.548], ["N", 0.8333, 0.6667, 0.548], ["N", 0.8333, 0.1667, 0.548], ["Ga", 0.0, 0.5, 0.5048], ["Ga", 0.1667, 0.8333, 0.5048], ["Ga", 0.0, 0.0, 0.5048], ["Ga", 0.1667, 0.3333, 0.5048], ["Ga", 0.3333, 0.6667, 0.5048], ["Ga", 0.3333, 0.1667, 0.5048], ["Ga", 0.5, 0.5, 0.5048], ["Ga", 0.6667, 0.8333, 0.5048], ["Ga", 0.5, 0.0, 0.5048], ["Ga", 0.6667, 0.3333, 0.5048], ["Ga", 0.8333, 0.6667, 0.5048], ["Ga", 0.8333, 0.1667, 0.5048], ["N", 0.1667, 0.6667, 0.4907], ["N", 0.3333, 1.0, 0.4907], ["N", 0.1667, 0.1667, 0.4907], ["N", 0.3333, 0.5, 0.4907], ["N", 0.5, 0.8333, 0.4907], ["N", 0.5, 0.3333, 0.4907], ["N", 0.6667, 0.6667, 0.4907], ["N", 0.8333, 1.0, 0.4907], ["N", 0.6667, 0.1667, 0.4907], ["N", 0.8333, 0.5, 0.4907], ["N", 0.0, 0.8333, 0.4907], ["N", 1.0, 0.3333, 0.4907], ["Ga", 0.1667, 0.6667, 0.4475], ["Ga", 0.3333, 1.0, 0.4475], ["Ga", 0.1667, 0.1667, 0.4475], ["Ga", 0.3333, 0.5, 0.4475], ["Ga", 0.5, 0.8333, 0.4475], ["Ga", 0.5, 0.3333, 0.4475], ["Ga", 0.6667, 0.6667, 0.4475], ["Ga", 0.8333, 1.0, 0.4475], ["Ga", 0.6667, 0.1667, 0.4475], ["Ga", 0.8333, 0.5, 0.4475], ["Ga", 0.0, 0.8333, 0.4475], ["Ga", 1.0, 0.3333, 0.4475], ["N", 0.0, 0.5, 0.4333], ["N", 0.1667, 0.8333, 0.4333], ["N", 0.0, 0.0, 0.4333], ["N", 0.1667, 0.3333, 0.4333], ["N", 0.3333, 0.6667, 0.4333], ["N", 0.3333, 0.1667, 0.4333], ["N", 0.5, 0.5, 0.4333], ["N", 0.6667, 0.8333, 0.4333], ["N", 0.5, 0.0, 0.4333], ["N", 0.6667, 0.3333, 0.4333], ["N", 0.8333, 0.6667, 0.4333], ["N", 0.8333, 0.1667, 0.4333], ["Ga", 0.0, 0.5, 0.3901], ["Ga", 0.1667, 0.8333, 0.3901], ["Ga", 0.0, 0.0, 0.3901], ["Ga", 0.1667, 0.3333, 0.3901], ["Ga", 0.3333, 0.6667, 0.3901], ["Ga", 0.3333, 0.1667, 0.3901], ["Ga", 0.5, 0.5, 0.3901], ["Ga", 0.6667, 0.8333, 0.3901], ["Ga", 0.5, 0.0, 0.3901], ["Ga", 0.6667, 0.3333, 0.3901], ["Ga", 0.8333, 0.6667, 0.3901], ["Ga", 0.8333, 0.1667, 0.3901], ["N", 0.1667, 0.6667, 0.376], ["N", 0.3333, 1.0, 0.376], ["N", 0.1667, 0.1667, 0.376], ["N", 0.3333, 0.5, 0.376], ["N", 0.5, 0.8333, 0.376], ["N", 0.5, 0.3333, 0.376], ["N", 0.6667, 0.6667, 0.376], ["N", 0.8333, 1.0, 0.376], ["N", 0.6667, 0.1667, 0.376], ["N", 0.8333, 0.5, 0.376], ["N", 0.0, 0.8333, 0.376], ["N", 1.0, 0.3333, 0.376], ["H", 0.3333, 1.0, 0.3535], ["H", 0.1667, 0.1667, 0.3535], ["H", 0.3333, 0.5, 0.3535], ["H", 0.5, 0.8333, 0.3535], ["H", 0.6667, 0.6667, 0.3535], ["H", 0.6667, 0.1667, 0.3535], ["H", 0.8333, 0.5, 0.3535], ["H", 0.0, 0.8333, 0.3535], ["H", 1.0, 0.3333, 0.3535], ["Ga", 0.994, 0.5076, 0.0008], ["Ga", 0.1703, 0.8352, 0.9986], ["Ga", 0.9941, 0.9928, 0.9993], ["Ga", 0.1735, 0.3353, 0.0001], ["Ga", 0.3291, 0.6578, 0.0012], ["Ga", 0.3323, 0.1691, 0.9985], ["Ga", 0.5159, 0.5019, 0.0006], ["Ga", 0.6616, 0.8438, 0.9966], ["Ga", 0.5037, 0.9996, 0.0072], ["Ga", 0.6613, 0.3214, 0.0005], ["Ga", 0.8347, 0.6697, 0.9962], ["Ga", 0.8493, 0.1744, 1.0], ["N", 0.1665, 0.6686, 0.0143], ["N", 0.3362, 0.0033, 0.0134], ["N", 0.1625, 0.1627, 0.0135], ["N", 0.3429, 0.4976, 0.0143], ["N", 0.493, 0.8277, 0.0153], ["N", 0.4993, 0.3275, 0.0151], ["N", 0.6738, 0.679, 0.0125], ["N", 0.8331, 0.0015, 0.0142], ["N", 0.6752, 0.1627, 0.0156], ["N", 0.8237, 0.4984, 0.0136], ["N", 0.0023, 0.8307, 0.0133], ["N", 0.0098, 0.3458, 0.0141], ["Ga", 0.1665, 0.6673, 0.0572], ["Ga", 0.3318, 0.0005, 0.0574], ["Ga", 0.1655, 0.1657, 0.0567], ["Ga", 0.3348, 0.499, 0.0572], ["Ga", 0.4998, 0.8309, 0.0581], ["Ga", 0.4995, 0.3324, 0.0574], ["Ga", 0.6689, 0.6694, 0.056], ["Ga", 0.833, 0.9998, 0.0568], ["Ga", 0.6695, 0.1678, 0.0584], ["Ga", 0.8316, 0.5007, 0.0568], ["Ga", 0.9995, 0.8324, 0.0564], ["Ga", 0.0018, 0.3354, 0.0572], ["N", 0.0, 0.5, 0.0715], ["N", 0.1667, 0.8333, 0.0715], ["N", 0.0, 0.0, 0.0715], ["N", 0.1667, 0.3333, 0.0715], ["N", 0.3333, 0.6667, 0.0715], ["N", 0.3333, 0.1667, 0.0715], ["N", 0.5, 0.5, 0.0715], ["N", 0.6667, 0.8333, 0.0715], ["N", 0.5, 0.0, 0.0715], ["N", 0.6667, 0.3333, 0.0715], ["N", 0.8333, 0.6667, 0.0715], ["N", 0.8333, 0.1667, 0.0715], ["Ga", 0.0, 0.5, 0.1147], ["Ga", 0.1667, 0.8333, 0.1147], ["Ga", 0.0, 0.0, 0.1147], ["Ga", 0.1667, 0.3333, 0.1147], ["Ga", 0.3333, 0.6667, 0.1147], ["Ga", 0.3333, 0.1667, 0.1147], ["Ga", 0.5, 0.5, 0.1147], ["Ga", 0.6667, 0.8333, 0.1147], ["Ga", 0.5, 0.0, 0.1147], ["Ga", 0.6667, 0.3333, 0.1147], ["Ga", 0.8333, 0.6667, 0.1147], ["Ga", 0.8333, 0.1667, 0.1147], ["N", 0.1667, 0.6667, 0.1288], ["N", 0.3333, 1.0, 0.1288], ["N", 0.1667, 0.1667, 0.1288], ["N", 0.3333, 0.5, 0.1288], ["N", 0.5, 0.8333, 0.1288], ["N", 0.5, 0.3333, 0.1288], ["N", 0.6667, 0.6667, 0.1288], ["N", 0.8333, 1.0, 0.1288], ["N", 0.6667, 0.1667, 0.1288], ["N", 0.8333, 0.5, 0.1288], ["N", 0.0, 0.8333, 0.1288], ["N", 1.0, 0.3333, 0.1288], ["Ga", 0.1667, 0.6667, 0.172], ["Ga", 0.3333, 1.0, 0.172], ["Ga", 0.1667, 0.1667, 0.172], ["Ga", 0.3333, 0.5, 0.172], ["Ga", 0.5, 0.8333, 0.172], ["Ga", 0.5, 0.3333, 0.172], ["Ga", 0.6667, 0.6667, 0.172], ["Ga", 0.8333, 1.0, 0.172], ["Ga", 0.6667, 0.1667, 0.172], ["Ga", 0.8333, 0.5, 0.172], ["Ga", 0.0, 0.8333, 0.172], ["Ga", 1.0, 0.3333, 0.172], ["N", 0.0, 0.5, 0.1862], ["N", 0.1667, 0.8333, 0.1862], ["N", 0.0, 0.0, 0.1862], ["N", 0.1667, 0.3333, 0.1862], ["N", 0.3333, 0.6667, 0.1862], ["N", 0.3333, 0.1667, 0.1862], ["N", 0.5, 0.5, 0.1862], ["N", 0.6667, 0.8333, 0.1862], ["N", 0.5, 0.0, 0.1862], ["N", 0.6667, 0.3333, 0.1862], ["N", 0.8333, 0.6667, 0.1862], ["N", 0.8333, 0.1667, 0.1862], ["Ga", 0.0, 0.5, 0.2294], ["Ga", 0.1667, 0.8333, 0.2294], ["Ga", 0.0, 0.0, 0.2294], ["Ga", 0.1667, 0.3333, 0.2294], ["Ga", 0.3333, 0.6667, 0.2294], ["Ga", 0.3333, 0.1667, 0.2294], ["Ga", 0.5, 0.5, 0.2294], ["Ga", 0.6667, 0.8333, 0.2294], ["Ga", 0.5, 0.0, 0.2294], ["Ga", 0.6667, 0.3333, 0.2294], ["Ga", 0.8333, 0.6667, 0.2294], ["Ga", 0.8333, 0.1667, 0.2294], ["N", 0.1667, 0.6667, 0.2435], ["N", 0.3333, 1.0, 0.2435], ["N", 0.1667, 0.1667, 0.2435], ["N", 0.3333, 0.5, 0.2435], ["N", 0.5, 0.8333, 0.2435], ["N", 0.5, 0.3333, 0.2435], ["N", 0.6667, 0.6667, 0.2435], ["N", 0.8333, 1.0, 0.2435], ["N", 0.6667, 0.1667, 0.2435], ["N", 0.8333, 0.5, 0.2435], ["N", 0.0, 0.8333, 0.2435], ["N", 1.0, 0.3333, 0.2435], ["H", 0.3333, 1.0, 0.266], ["H", 0.1667, 0.1667, 0.266], ["H", 0.3333, 0.5, 0.266], ["H", 0.5, 0.8333, 0.266], ["H", 0.6667, 0.6667, 0.266], ["H", 0.6667, 0.1667, 0.266], ["H", 0.8333, 0.5, 0.266], ["H", 0.0, 0.8333, 0.266], ["H", 1.0, 0.3333, 0.266], ["O", 0.1888, 0.34, 0.9587], ["O", 0.2928, 0.0297, 0.7716], ["Y", 0.1036, 0.4712, 0.9388], ["Ti", 0.8159, 0.512, 0.6852], ["O", 0.4115, 0.9257, 0.8358], ["N", 0.7973, 0.0065, 0.8111], ["Y", 0.9819, 0.313, 0.6922], ["Y", 0.2276, 0.532, 0.761], ["Y", 0.5883, 0.8028, 0.7942], ["Ti", 0.172, 0.1635, 0.6823], ["Ti", 0.0397, 0.7121, 0.9308], ["O", 0.175, 0.6709, 0.914], ["Y", 0.676, 0.5938, 0.753], ["O", 0.6499, 0.476, 0.7103], ["O", 0.9757, 0.5352, 0.9603], ["N", 0.6296, 0.8784, 0.9568], ["O", 0.8496, 0.6806, 0.9545], ["O", 0.1887, 0.521, 0.8136], ["O", 0.9602, 0.969, 0.9593], ["O", 0.4965, 0.6838, 0.8338], ["O", 0.8299, 0.5517, 0.837], ["Y", 0.0356, 0.15, 0.9328], ["O", 0.6538, 0.2614, 0.9624], ["O", 0.9788, 0.3653, 0.7651], ["Ti", 0.505, 0.3287, 0.6873], ["Ti", 0.9229, 0.915, 0.8], ["Ti", 0.4157, 0.2581, 0.8712], ["O", 0.8995, 0.2095, 0.9602], ["O", 0.4637, 0.6189, 0.7645], ["O", 0.1551, 0.6777, 0.7683], ["O", 0.9749, 0.667, 0.709], ["N", 0.3295, 0.1835, 0.661], ["O", 0.32, 0.1769, 0.9582], ["Y", 0.4804, 0.0335, 0.7461], ["Y", 0.2221, 0.953, 0.8223], ["Ti", 0.6436, 0.4372, 0.8291], ["O", 0.4937, 0.4759, 0.6603], ["O", 0.1527, 0.8292, 0.6594], ["O", 0.1854, 0.8493, 0.9578], ["Y", 0.3517, 0.5094, 0.6856], ["Y", 0.3905, 0.391, 0.9346], ["Ti", 0.666, 0.9979, 0.6764], ["O", 0.8348, 0.5281, 0.767], ["O", 0.3025, 0.6205, 0.9617], ["O", 0.0053, 0.2119, 0.8514], ["O", 0.3553, 0.0633, 0.8735], ["O", 0.4769, 0.1785, 0.7107], ["N", 0.8227, 0.6359, 0.6595], ["Y", 0.8332, 0.9891, 0.8601], ["Y", 0.2904, 0.6823, 0.8496], ["O", 0.513, 0.9955, 0.659], ["O", 0.6629, 0.2214, 0.7677], ["Y", 0.0074, 0.2412, 0.8022], ["O", 0.6766, 0.8545, 0.6604], ["O", 0.5574, 0.2505, 0.8383], ["O", 0.8326, 0.3618, 0.713], ["O", 0.0251, 0.0298, 0.658], ["Y", 0.6534, 0.1251, 0.8129], ["Y", 0.768, 0.8166, 0.9321], ["O", 0.9943, 0.9338, 0.8408], ["Y", 0.8485, 0.9901, 0.7395], ["O", 0.8631, 0.3231, 0.8207], ["O", 0.1231, 0.7356, 0.8424], ["N", 0.0236, 0.0553, 0.7743], ["Y", 0.3791, 0.4594, 0.815], ["Y", 0.9385, 0.7339, 0.8671], ["Ti", 0.4918, 0.9897, 0.8734], ["O", 0.1642, 0.3286, 0.6621], ["O", 0.2278, 0.3386, 0.7789], ["O", 0.061, 0.3394, 0.8999], ["O", 0.8192, 0.1541, 0.6605], ["Y", 0.1105, 0.8242, 0.7491], ["Y", 0.1597, 0.6676, 0.689], ["O", 0.4669, 0.8126, 0.8808], ["O", 0.3196, 0.6585, 0.6602], ["O", 0.7766, 0.2999, 0.9088], ["O", 0.157, 0.0147, 0.7087], ["Y", 0.7027, 0.1159, 0.9356], ["O", 0.329, 0.3188, 0.7089], ["O", 0.5317, 0.9485, 0.7817], ["O", 0.74, 0.7623, 0.8776], ["O", 0.8993, 0.5894, 0.9034], ["O", 0.4722, 0.9958, 0.917], ["N", 0.5419, 0.4745, 0.8567], ["O", 0.0282, 0.8117, 0.7943], ["O", 0.5135, 0.3214, 0.9062], ["Y", 0.4261, 0.7721, 0.9294], ["O", 0.0252, 0.1603, 0.7138], ["O", 0.2828, 0.2603, 0.8414], ["O", 0.5708, 0.466, 0.795], ["O", 0.9785, 0.488, 0.6626], ["O", 0.6806, 0.0909, 0.8637], ["Ti", 0.5435, 0.6324, 0.8725], ["O", 0.5095, 0.6219, 0.9129], ["Y", 0.2272, 0.1786, 0.7504], ["Y", 0.2847, 0.0298, 0.9233], ["Ti", 0.1811, 0.3079, 0.8721], ["O", 0.8209, 0.8062, 0.7212], ["O", 0.6702, 0.0065, 0.7162], ["Y", 0.0005, 0.5766, 0.8044], ["Y", 0.8836, 0.3202, 0.8701], ["O", 0.7672, 0.7891, 0.7774], ["O", 0.2989, 0.8581, 0.7182], ["O", 0.1786, 0.5015, 0.7125], ["O", 0.654, 0.3421, 0.6621], ["O", 0.5677, 0.4859, 0.9624], ["O", 0.3101, 0.4992, 0.8682], ["Ti", 0.8213, 0.367, 0.7527], ["Y", 0.9489, 0.8321, 0.6838], ["N", 0.2392, 0.2217, 0.899], ["Y", 0.3362, 0.0025, 0.6814], ["Y", 0.7235, 0.4407, 0.9333], ["O", 0.0665, 0.8628, 0.9072], ["O", 0.8376, 0.025, 0.9087]]}, "definitions": "The barrier for holes is the channel's valence edge less the insulator's, and that for electrons is the insulator's conduction edge less the channel's. By our own rule, the glass's valence edge passes over one filled level for every 20 anions, which in oxides usually puts it 0.2 to 0.7 eV under the highest, and with nitrogen can put it further. Its conduction edge passes over up to as many empty levels that are spread over fewer than ten atoms.", "run_times": ["r²SCAN and HSE06 on the channel's crystal (4 atoms): 11 s on 16 vCPUs (Intel Xeon).", "melt, quench and vibrations of the glass with PET-MAD, 6 runs (103 atoms): 1,602 to 2,187 s each on 4 vCPUs (AMD EPYC).", "r²SCAN relaxation of the glass in the DFT code, 6 runs (103 atoms): 245 to 1,110 s each on 16 vCPUs (AMD EPYC, Intel Xeon).", "levels of the glass in the DFT code, once with HSE06 and twice with dielectric-dependent PBE0, 6 runs (103 atoms): 384 to 641 s each on 16 vCPUs (Intel Xeon).", "melt and quench of the insulator on the channel with PET-MAD, 10 runs (282 atoms): 990 to 2,743 s each on 16 vCPUs (AMD EPYC).", "r²SCAN relaxation of the stack in the DFT code, 10 runs (372 atoms): 400 to 1,207 s each on 16 vCPUs (AMD EPYC, Intel Xeon)."]}